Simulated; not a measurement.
{"formula": "TbFe(CN)6·4H2O", "space_group": "Cmcm", "property": "band gap", "method": {"name": "HSE06, without phonons or spin–orbit coupling", "program": "our DFT code", "known_error": "In our tests on 44 magnetic insulators of 3d metals, HSE06 missed the measured gap, mostly an edge of absorption, by 0.7 eV on average, and was usually too wide."}, "notes": ["Real 4f levels can lie within the gap, and absorb light below it.", "Excitations within a partly filled d shell can absorb light far below this gap.", "Coordinates of k are in the reciprocal axes of the conventional cell.", "The remaining notes are on the crystal's structure and ground state.", "Tb is calculated as trivalent, with its 4f electrons held in the core, so their moment and levels are left out. Its PAW file is pslibrary's, regenerated with an added f projector that was set by agreement with VASP.", "r²SCAN+rVV10 can choose the wrong magnetic order, or give one to a crystal that really has none."], "caution": "The crystal's structure or ground state is in some doubt; see the notes after the results.", "values": {"band_gap_eV": 2.89, "gap_type": "indirect", "valence_top_at": "zone-boundary point k = (0, 1, 0.5)", "conduction_bottom_at": "Γ", "least_direct_gap_eV": 3.0, "least_direct_gap_at": "zone-boundary point k = (0, 1, 0)"}, "structure": {"cell": {"a": 7.35, "b": 12.605, "c": 13.34}, "sites": [["Tb", "4c", 0, 0.3208, 0.25], ["Fe", "4a", 0, 0, 0], ["C", "8f", 0, 0.1387, 0.0544], ["C", "16h", 0.186, 0.0461, 0.589], ["O", "8f", 0, 0.3466, 0.6028], ["O", "8g", 0.2466, 0.7094, 0.25], ["N", "8f", 0, 0.2233, 0.0893], ["N", "16h", 0.1988, 0.4244, 0.1415], ["H", "8f", 0, 0.3158, 0.5358], ["H", "8f", 0, 0.4228, 0.5943], ["H", "16h", 0.1731, 0.3079, 0.691]], "relaxed_in": "r²SCAN+rVV10", "starting_structure": "a calculated one from the Open Quantum Materials Database"}, "ground_state": {"method": "r²SCAN+rVV10", "program": "our DFT code", "energy_above_hull_meV_per_atom": 261, "band_gap_eV": 0.77, "magnetic_order_without_4f_moments": "antiferromagnetic", "kind_of_order_is_decided_in_this_method": false}, "notes_on_the_results": {"notes": ["The remaining notes are on the crystal's structure and ground state.", "Tb's filled 4f level can really lie above the anions' bands, and narrow the gap greatly. Tb₂O₃'s measured optical gap is 3.8 eV (quoted by Gillen et al., arXiv:1208.0503), while in our test HSE06 gave 5.1 with Tb's 4f shell frozen.", "The magnetic order is undecided, since the lowest states are too close to rank with confidence.", "The gap depends on the order: in r²SCAN+rVV10 and on the same k-points, another state, with a net moment of 1.0 μB per formula unit, has a gap that is 0.12 eV narrower."]}, "run_times": {"this_property": ["Our DFT code, HSE06 single point with band energies (52 atoms, 18 k-points, bands at 5 k-points, spin-polarised): 11 min on 32 vCPUs (AMD EPYC)."]}}